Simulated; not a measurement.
{"fragment": "OH", "formula": "HO", "covered_by": "O*, 10 in the cell, or 10.3 a nm²", "face": "CsCl-type RuSi(110)", "about": "Part of a network of reactions for the thermal atomic layer deposition of RuSi on itself. The slab was cut from the crystal at rev-vdW-DF2's lattice (a = 2.931 Å), and is 6.3 Å thick, with its lowest 50% of atoms held and Ru and Si outermost. In rev-vdW-DF2 it had the lowest surface energy of 8 endings of 5 low-index faces that aren't polar, each in its smallest cell, at chemical potentials midway between those of the film's equilibria with its two neighbouring solids. In rev-vdW-DF2's tests of this slab with Cl, CO and an adatom, a finer k-mesh than the energies' moved an energy of adsorption by up to 0.03 eV (1.5%), a wider cell (where the site was the same) by 0.02 eV (1.1%), and more held layers by 0.04 eV (2.2%), where the percentages are of those energies' mean size. The film is taken to be this form of the crystal, though it may grow in another, or be amorphous.", "method": "Plane-wave PAW DFT in our DFT code. rev-vdW-DF2 made the structures and vibrations, from starts that learned potentials proposed, and r²SCAN+rVV10, optB88-vdW and RPBE are single points on those structures. optB88-vdW is close kin to rev-vdW-DF2, so their agreement shows little. RPBE has no dispersion, so it binds large fragments too weakly, to the slab and to each other. A star marks what is adsorbed. Energies are electronic, with no zero-point energy unless they say so. PET-MAD ran with D3 dispersion. The slab is Ru32Si32, with its lowest 32 atoms held, in a cell of 0.97 nm² by 22.5 Å, with a dipole correction. Its k-mesh is 2×2 shifted for structures and 3×3 for energies, which are extrapolated from a Gaussian smearing of 0.2 eV. Each energy had a search for lower electronic states. rev-vdW-DF2's also tested for a magnet, and the other methods have spin only where it found one. In a bond or a structure the slab's atoms are marked (s) and the layer's (l), and z is from the slab's highest atom under the layer alone. Atoms count as bonded within 1.22 times the sum of their covalent radii plus 0.1 Å, and hollows of different stacking aren't told apart. Wavenumbers are with the slab held still, so by the reduced mass the stretch of a bond to one of its atoms is too low, by up to about half where that atom is much the lighter. The layer is held still too, so the stretch of a heavy atom's bond to one of its light atoms can be several times too low. The layer's copies are spectators, and whatever the equation names is added to them. Every structure has that same count, which stay whole on the slab but are arranged anew, and its energy is taken against the layer alone, as its own search arranged it, which needn't be the lowest way. What is added can squeeze the spectators into the rest of a small cell, which can cost more than on a wide face at this coverage. Only a metal atom that is added, bare or in a complex, may bond to spectators, and not if one of its ligands is their like. Any other bond to one counts as another species, and so as another step. Whether such a layer would form, or last at a process's temperature, isn't tested here.", "the_layer_alone_in_rev-vdW-DF2": {"copies_by_their_bonds": {"O to 2 Ru and 1 Si": 4, "O to 1 Ru and 2 Si": 3, "O to 2 Si": 3}, "it_rebuilds_the_face": "It moves atoms of the slab by up to about 1.4 Å."}, "known_errors": ["Against 9 binding energies of H, O and small molecules on Ru, Rh and Ir, derived from measurements, the mean absolute error was 0.33 eV (29% of the mean size) in rev-vdW-DF2, 0.49 (43%) in r²SCAN+rVV10, 0.33 (29%) in optB88-vdW and 0.29 (25%) in RPBE. In rev-vdW-DF2, all of them were too strong. RPBE's error is mostly that of NH₃ and two alkanes, which it binds too weakly or not at all. In rev-vdW-DF2, 7 differences between them of over 0.2 eV (0.61 on average) were 25% off, and 100% had the right sign. So rev-vdW-DF2 missed our pass mark (0.2 eV and 25%, with differences under 50% off and 85% right in sign). Trends between faces are barely tested. No measured case had a halogen, a precursor or a large ligand, or was on Mo or a compound.", "That check is of clean faces. Among spectators only two values were checked, water's binding among O on Ru and CO's barrier to burning among O on Rh (with 0.44 of a layer, against the measured 0.5), and the mean absolute error was 0.18 eV (20% of the mean size) in rev-vdW-DF2, 0.33 (37%) in r²SCAN+rVV10, 0.18 (21%) in optB88-vdW and 0.27 (30%) in RPBE. These are too few for a pass.", "A lower arrangement may exist. A fragment that is no step's reactant has seldom had such a start.", "Of 161 random states and tops on covered faces, a search twice as long from another seed found one lower by over 0.1 eV for 29 (18%), by 1.12 eV at most, and only a higher one for 25. It found one for 1 of the 2 that had none.", "In 14 random cases with no spin in the narrower cells, VASP's r²SCAN+rVV10 gave the saddles' heights over their two ends within 0.008 eV of this program's on average (1.0% of their mean size), and 0.04 eV at worst."], "search": "The learned potential PET-MAD relaxed 128 starts, and then 64 changes to the lowest. Another learned potential relaxed the lowest again. DFT relaxed 6 of the proposed structures. The given state is from one that was taken from the path of a step.", "reaction": "H2O(g) → OH* + 0.5 H2(g)", "its_energy_eV": {"covered": {"rev-vdW-DF2": -0.85, "r²SCAN+rVV10": -1.01, "optB88-vdW": -1.0, "RPBE": -0.43, "range": "0.58 eV, 71% of their mean size (0.16 eV without RPBE)", "signs": "agree"}, "clean": {"rev-vdW-DF2": -0.4, "r²SCAN+rVV10": -0.41, "optB88-vdW": -0.59, "RPBE": -0.14}}, "rise_from_the_clean_face_eV": {"rev-vdW-DF2": -0.44, "r²SCAN+rVV10": -0.6, "optB88-vdW": -0.41, "RPBE": -0.29, "range": "0.31 eV, 71% of their mean size (0.19 eV without RPBE)", "signs": "agree"}, "in_rev-vdW-DF2": {"bonded": "O to 1 Si", "bonded_on_the_clean_face": "O to 1 Si", "bonds_to_the_slab_Å": {"O1–Si(s)": [1.68]}, "own_bonds_Å": {"O1–H2": 0.98}, "bader_charge_e": -0.77, "bader_charges_e": {"O1": -1.35, "H2": 0.58}, "work_function_eV": {"the_layer_alone": 5.59, "with_it": 5.34}, "to_the_nearest_spectators_Å": ["O1–O(l) 2.60", "O1–O(l) 3.09", "O1–O(l) 3.63"], "structure_Å": "O1 0.00 0.00 0.78; H2 0.62 0.00 1.54; Si(s) 0.32 1.15 -0.40; O(l) 1.67 1.96 0.40; O(l) 2.69 -0.90 -0.43; O(l) 0.97 -3.29 -0.41"}, "notes_on_the_results": {"doubts": ["OH*, with the layer, moves an atom of the slab by about 1.53 Å, so it doesn't simply lie on the face as that was cut."]}, "run_times": ["a search for a fragment's layers with the learned potential PET-MAD (84 atoms): 2,364 s on 16 vCPUs (AMD EPYC).", "anneals by molecular dynamics, and relaxations with a learned potential, and not DFT (74 atoms): 101 s on one shared H100.", "relaxations with a learned potential, and not DFT, 2 runs (74 to 76 atoms): 1 to 3 s each on one shared H100.", "rev-vdW-DF2 relaxation of a slab in our DFT code, 11 runs (74 to 76 atoms): 31 to 304 s each on 16 vCPUs (AMD EPYC, Intel Xeon).", "rev-vdW-DF2 single point on a slab in our DFT code, with a search for lower electronic states, 5 runs (74 to 76 atoms): 17 to 255 s each on 16 vCPUs (AMD EPYC, Intel Xeon).", "a search for a fragment's poses with the learned potential PET-MAD (66 atoms): 79 s on 16 vCPUs (AMD EPYC).", "a search for a fragment's poses among spectators with the learned potential PET-MAD (76 atoms): 686 s on 16 vCPUs (Intel Xeon).", "r²SCAN+rVV10 single point on a slab in our DFT code, with a search for lower electronic states, 3 runs (74 to 76 atoms): 113 to 220 s each on 16 vCPUs (AMD EPYC, Intel Xeon).", "optB88-vdW single point on a slab in our DFT code, with a search for lower electronic states, 3 runs (74 to 76 atoms): 30 to 57 s each on 16 vCPUs (AMD EPYC, Intel Xeon).", "RPBE single point on a slab in our DFT code, with a search for lower electronic states, 3 runs (74 to 76 atoms): 28 to 54 s each on 16 vCPUs (AMD EPYC, Intel Xeon).", "rev-vdW-DF2 force constants of an adsorbate by finite differences in our DFT code (76 atoms): 151 s on 16 vCPUs (AMD EPYC)."]}